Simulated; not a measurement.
{"formula": "Ti5Mn", "space_group": "P4/mmm", "property": "optical response and colour of a metal", "method": {"name": "r²SCAN", "program": "dft", "known_error": "In our tests on 21 metals, its reflectance near 633 nm missed the measured one by 4 percentage points in the median, but by 19 to 28 in copper, TiN and AuAl₂, and in an earlier test by 38 in VN."}, "notes": ["The spectrum is that of independent particles, without local fields or spin–orbit coupling. The free electrons' damping isn't calculated, but taken as 0.1 eV. The transitions between bands are smeared by 0.1 eV, and their lifetimes, which would smooth peaks and dips, are left out.", "A reflectance is a flat surface's at normal incidence, and the colour is that of its mirror reflection in daylight. They and ε are means over polarisations. The film is free-standing and has that mean ε, and the sunlight is AM1.5G. The sphere is far smaller than the wavelength, and a value for a range is a mean over photon energy. The dip is the lowest clear local minimum from 390 to 750 nm, and its place is only rough.", "These are the figures of the magnetic order that is given, and can change much with that order. The plasma energy and colour can be far off if the moments are false.", "The lowest plasmon is taken as the first energy at which ε₁ rises through zero with an ε₂ under 2, or under 5 if that zero is sharp. The strongest peak of energy loss can lie far higher. Over 8 eV ε₁ often grazes zero, so the plasmon can be many eV wide, and another zero could have counted. Its energy hasn't been tested against measurement.", "The remaining notes are on the crystal's structure and ground state.", "r²SCAN can give a metal moments that are too large, or that the real one lacks, and can choose the wrong order."], "structure": {"cell": {"a": 3.001, "c": 10.712}, "sites": [["Ti", "1a", 0, 0, 0], ["Ti", "2g", 0, 0, 0.3678], ["Ti", "2h", 0.5, 0.5, 0.1805], ["Mn", "1d", 0.5, 0.5, 0.5]], "relaxed_in": "r²SCAN", "starting_structure": "a calculated one from the Alexandria database"}, "values": {"unscreened_plasma_energy_of_free_electrons_eV": 2.98, "least_unscreened_plasma_energy_over_polarisations_eV": 2.27, "polarisation_of_plasmon_and_onset": "across c", "lowest_plasmon_eV": 17.11, "interband_onset_eV": null, "reflectance_percent": {"450 nm": 54, "550 nm": 51, "633 nm": 50, "650 nm": 50}, "permittivity_at_633_nm": {"ε1": 5.9, "ε2": 20}, "dip_in_reflectance": {"wavelength_nm": 670, "reflectance_percent": 49}, "interband_ε2": {"0.5 eV": 100, "0.75 eV": 58, "1 eV": 39, "1.25 eV": 27, "1.5 eV": 21, "2 eV": 20, "3 eV": 21, "5 eV": 7.4}, "colour_CIELAB": {"L*": 77, "a*": -1, "b*": -3, "C*": 3}, "sunlight_absorbed_by_an_opaque_piece_percent": 42, "daylight_through_a_10_nm_film_percent": 21, "width_of_hyperbolic_range_eV": 0.0, "absorption_of_a_small_sphere_in_water_um2_per_um3": {"400 to 700 nm": 11, "700 to 1350 nm": 5.7}, "mean_interband_ε2_from_800_to_2500_nm": 45}, "ground_state": {"method": "r²SCAN", "program": "dft", "energy_above_hull_meV_per_atom": 62, "magnetic_order": "antiferromagnetic"}, "notes_on_the_results": {"notes": ["The free electrons' plasma energy is 2.98 eV (3.3 across c and 2.3 along c). The plasmon is given for light polarised across c, where the crystal conducts best. That polarisation's ε₁ first rises through zero at 1.40 eV, but with an ε₂ of 24 that is too damped to count as a plasmon. The lowest zero that is sharp, or has little loss, is the plasmon at 17.11 eV.", "Up to 8 eV, the mean ε₂ of the transitions between bands has a local peak of 4.7 at 7.3 eV. For light polarised across c, the ε₂ of the transitions between bands is already over 1 at 0.3 eV, the lowest energy that is looked at, so no onset is given. A clear window, in which it stays under 1 just above the plasmon, is looked for only where the plasmon lies under 5 eV.", "At 633 nm, depending on the polarisation, it reflects 51% across c and 47% along c, a contrast of 4 points.", "The absorption of a small sphere of it in water has no strong, clear peak between 0.5 and 5 eV, but rises to 49 μm² per μm³ by 5 eV. The sphere's plasmon needs ε₁ near −3.5 and a small ε₂.", "From 2.86 eV to 3.23 eV, ε₁ is negative for one polarisation and positive for another, and that is the widest of several such stretches. But to count as hyperbolic it has to be larger in size than ε₂ in both, and no such range is 0.05 eV wide. Within that stretch it comes nearest at 3.04 eV, where ε is 1.3 + 20i across c and −1.9 + 22i along c."]}, "run_times": {"this_property": ["r²SCAN single point with independent-particle optics (12 atoms, 576 k-points, 195 bands, k·p interpolation between the k-points, spin-polarised): 2.0 min on 16 vCPUs (AMD EPYC)."]}}